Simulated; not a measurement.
{"formula": "AsS2", "space_group": "C2", "property": "Bader charges", "method": {"name": "r²SCAN+rVV10, with Bader's analysis of the density", "program": "our DFT code", "known_error": "In our tests on over 100 crystals, our DFT code's and VASP's mean charges of an element differed by 0.01 e in the median, and by about 0.3 e at most, in perchlorates, where our DFT code's match a calculation with all the electrons."}, "notes": ["Sites are numbered by element in the order of the structure's list, and are given only where an element's atoms differ by 0.05 e or more.", "A Bader charge is not an oxidation state: in a salt it's usually smaller, and in an alloy it also counts how the atoms share the space.", "Our own script averages the atoms' charges, and gives any maximum of the density on a bond between two like atoms of a non-metal or metalloid to those atoms.", "The remaining notes are on the crystal's structure and ground state.", "The gap in r²SCAN+rVV10 is typically 20 to 30% too narrow, by our tests."], "values": {"mean_charges_e": {"As": 0.88, "S": -0.44}, "charges_of_unlike_sites_e": {"S1": -0.29, "S2": -0.28, "S3": -0.58, "S4": -0.59}, "mean_basin_volumes_Å3": {"As": 19.9, "S": 25.2}}, "structure": {"cell": {"a": 14.36, "b": 4.114, "c": 11.344, "beta": 122.79}, "sites": [["As", "4c", 0.1321, 0, 0.4415], ["As", "4c", 0.1837, 0.9013, 0.0598], ["S", "4c", 0.031, 0.2404, 0.9368], ["S", "4c", 0.0848, 0.3411, 0.5635], ["S", "4c", 0.1711, 0.7656, 0.8589], ["S", "4c", 0.207, 0.3655, 0.3583]], "relaxed_in": "r²SCAN+rVV10", "starting_structure": "a calculated one from the Open Quantum Materials Database"}, "ground_state": {"method": "r²SCAN+rVV10", "program": "our DFT code", "energy_above_hull_meV_per_atom": 16, "magnetic_order": "none"}, "run_times": {"this_property": ["Our DFT code, r²SCAN+rVV10 single point with Bader charges (12 atoms, 144 k-points): 13 s on 16 vCPUs (AMD EPYC)."]}}